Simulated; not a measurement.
{"formula": "MnPdRuO6", "space_group": "C2/c", "property": "Bader charges", "method": {"name": "r²SCAN+U (U = 1.7 eV on Mn), with Bader's analysis of the density", "program": "our DFT code", "known_error": "In our tests on over 100 crystals, our DFT code's and VASP's mean charges of an element differed by 0.01 e in the median, and by about 0.3 e at most, in perchlorates, where our DFT code's match a calculation with all the electrons."}, "notes": ["Sites are numbered by element in the order of the structure's list, and are given only where an element's atoms differ by 0.05 e or more.", "A Bader charge is not an oxidation state: in a salt it's usually smaller, and in an alloy it also counts how the atoms share the space.", "Our own script averages the atoms' charges, and gives any maximum of the density on a bond between two like atoms of a non-metal or metalloid to those atoms.", "The remaining notes are on the crystal's structure and ground state.", "r²SCAN+U can choose the wrong magnetic order, or give one to a crystal that really has none.", "With a U, an order of the d orbitals can distort a crystal far more than it really does."], "caution": "The crystal's structure or ground state is in some doubt; see the notes after the results.", "structure": {"cell": {"a": 5.107, "b": 8.531, "c": 8.714, "beta": 93.69}, "sites": [["Mn", "4a", 0, 0, 0], ["Pd", "4e", 0, 0.331, 0.25], ["Ru", "4e", 0, 0.6646, 0.25], ["O", "8f", 0.1416, 0.4971, 0.6292], ["O", "8f", 0.1565, 0.1705, 0.6262], ["O", "8f", 0.1676, 0.1659, 0.124]], "relaxed_in": "r²SCAN+U (U = 1.7 eV on Mn)", "starting_structure": "a calculated one from the Alexandria database"}, "values": {"mean_charges_e": {"Mn": 1.91, "Pd": 1.53, "Ru": 2.11, "O": -0.93}, "charges_of_unlike_sites_e": {"O1": -0.87, "O2": -0.95, "O3": -0.95}, "mean_basin_volumes_Å3": {"Mn": 8.1, "Pd": 10.6, "Ru": 9.7, "O": 11.0}}, "ground_state": {"method": "r²SCAN+U", "program": "our DFT code", "energy_above_hull_meV_per_atom": 98, "magnetic_order": "ferrimagnetic", "kind_of_order_is_decided_in_this_method": false}, "notes_on_the_results": {"notes": ["The remaining notes are on the crystal's structure and ground state.", "The crystal's relaxation began in space group P-31c with 18 atoms in the primitive cell, and didn't keep that symmetry.", "The magnetic order is undecided, since the states that were compared may fill their orbitals differently.", "The crystal has moments on Ru, which has no U, and in our tests on such compounds the gap in r²SCAN+U was typically a third of HSE06's.", "The ground state leaves out spin–orbit coupling, which is strong on Ru, and can change or remove the moments, and with them the order and any gap."]}, "run_times": {"this_property": ["Our DFT code, r²SCAN+U single point with Bader charges (36 atoms, 160 k-points, spin-polarised): 4.0 min on 16 vCPUs (Intel Xeon)."]}}